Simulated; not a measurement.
{"formula": "LaTmO3", "space_group": "Pnma", "property": "point defect", "of": {"defect": "Tm vacancy"}, "method": {"name": "HSE06 supercell at one k-point, with the atoms held where r²SCAN left them after a search in PBEsol, and corrected for its size", "program": "VASP 6.6.1, with our DFT code for the band gap and the permittivities, and pydefect 0.10.1 for the correction"}, "notes": ["Charges from +3 to −3 were calculated, in a supercell of 80 atoms whose images lie 11.7 Å apart. There, at one mean-value k-point, away from Γ, VASP relaxed 55 defect structures with PBEsol, and then, with r²SCAN, the best at each charge that the defect held. A relaxation stops, often at its first step in the second functional, once it is predicted to gain under 4 meV more in the first or 8 meV in the second, and that gain is counted. One that runs out of steps may have up to 50 meV left. The size correction (after Kumagai and Oba) uses a static permittivity of 27 to 38 by axis.", "Only the nearest neighbours are listed, so longer bonds may be left out.", "The remaining notes are on the crystal's structure and ground state.", "Tm is calculated as trivalent, with its 4f electrons held in the core, so their moment and levels are left out. Its PAW file is pslibrary's, regenerated with an added f projector that was set by agreement with VASP.", "Tm's empty 4f level may really lie below the conduction band, and narrow the gap.", "The gap in r²SCAN is usually too narrow, unless a real 4f level lies inside it."], "caution": "Some of these results are doubtful; see the notes after them.", "values": {"host_band_gap_eV": 6.45, "stable_charges": [3, 2, 1, -3], "further_charges_may_be_stable": true, "transition_levels": [{"charges": "+3/+2", "above_valence_band_eV": 0.53, "below_conduction_band_eV": 5.92}, {"charges": "+2/+1", "above_valence_band_eV": 0.76, "below_conduction_band_eV": 5.69}, {"charges": "+1/-3", "above_valence_band_eV": 1.37, "below_conduction_band_eV": 5.08}]}, "structure": {"cell": {"a": 6.017, "b": 8.394, "c": 5.828}, "sites": [["La", "4c", 0.0487, 0.25, 0.4854], ["Tm", "4a", 0, 0, 0], ["O", "4c", 0.4485, 0.25, 0.6212], ["O", "8d", 0.196, 0.5645, 0.6944]], "relaxed_in": "r²SCAN", "starting_structure": "a calculated one from the Materials Project"}, "ground_state": {"method": "r²SCAN", "program": "our DFT code", "energy_above_hull_meV_per_atom": 0, "magnetic_order_without_4f_moments": "none"}, "notes_on_the_results": {"notes": ["VASP then ran HSE06 on eight of the defect's structures and on the perfect cell, with the atoms held. Those are the states that were stable in r²SCAN or might become so, and the hybrid hasn't tested any other charge. The valence-band top is the perfect cell's highest level, moved by r²SCAN's step from its k-point to the true top, and the gap of 6.4 eV is HSE06's by our DFT code. The 4f electrons of Tm are held in the core, so any band edge, level or trapping that they would bring is left out.", "As the Fermi level rises through the gap, the defect's charge goes from +3 to +2, then +1, then −3. (+3/+2) lies 0.53 eV above the valence-band top and 5.92 eV below the conduction-band bottom. (+2/+1) lies 0.76 eV above the valence-band top and 5.69 eV below the conduction-band bottom. (+1/−3) lies 1.37 eV above the valence-band top and 5.08 eV below the conduction-band bottom. It takes more than one electron at once (negative U), and there the charge 0 lies 0.06 eV higher, −1 lies 0.17 eV higher and −2 lies 0.37 eV higher.", "Counting from the valence-band top, the study from r²SCAN's energies, in the same gap, has (+3/+2) at 0.49 eV; (+2/+1) at 0.88 eV; (+1/−3) at 1.29 eV.", "At a charge of −3, its 6 nearest O (at first 2.20 to 2.24 Å away) move about 0.15 Å outwards. At a charge of +1, one O atom nearby moves 2.0 Å, into the empty site, and then has 2 O at 1.47 Å. At a charge of +2, with one unpaired electron and 69% of the atoms' spin on two O, one O atom nearby moves 2.4 Å, and then has 1 O at 1.42 Å, while one other O atom moves 1.3 Å, and 4 atoms have between them formed 2 O–O bonds of 1.42 Å. At a charge of +3, one O atom nearby moves 1.6 Å towards the site, and then has 1 O at 1.39 Å, while one other O atom moves 1.2 Å towards the site, and 4 atoms have between them formed 2 O–O bonds of 1.39 Å.", "At a charge of 0, HSE06 leaves a force of 1.5 eV/Å, net of any in the perfect cell, on an atom of a localised state that misses being stable by 0.06 eV, so that state might gain up to some tenths of an eV by relaxing.", "At a charge of +1 at least one starting structure didn't settle, or rearranged the whole cell, and is left out. At a charge of −1 or above, the vacancy's holes can bond the anions around it in many ways. So further starting structures brought those anions together, or moved one towards the empty site. The most promising new structures, if any, were also relaxed in r²SCAN, and count where it finds them clearly lower. A still lower one isn't ruled out. Much of the conduction-band bottom lies on La, whose 4f levels r²SCAN misplaces, so the defect's levels are less sure than usual.", "The study in r²SCAN has these doubts, which the hybrid hasn't tested. With the Fermi level at the conduction-band bottom, La on Tm's site and a distant vacancy of La together cost 3.2 eV less, so there this vacancy may turn into such a pair.", "The charge +2 is stable by only 0.11 eV, which is within this method's error, so it may not be stable at all. In the study in r²SCAN, the last hole at a charge of +3 is bound hardly more deeply, if at all, than one that traps itself in the perfect crystal, which gains 0.45 eV with its self-interaction avoided. So it may belong or pass to the host, and that charge may not be stable. HSE06 often makes so wide a gap too narrow, by a few tenths of an eV or, in the widest, by over 2 eV, so levels may lie further from one edge or both than is given, and one just inside the true gap may be missed.", "The remaining notes are on the crystal's structure and ground state.", "Learned potentials relaxed some other structures of this formula and put them higher, and DFT didn't calculate them, so one may still be lower."], "on_the_method": {"known_error": "This sort of defect wasn't checked systematically, but donors' levels deeper than 0.1 eV were 0.3 eV from measured ones on average, and anion vacancies' 0.5 eV."}}, "run_times": {"this_property": ["Our DFT code, r²SCAN single point (20 atoms, 36 k-points): 16 s on 4 vCPUs (Intel Xeon Platinum 8259CL).", "Our DFT code, HSE06 single point with band energies (20 atoms, 24 k-points, bands at 2 k-points): 2.2 min on 16 vCPUs (Intel Xeon).", "Our DFT code, r²SCAN single point with band energies (20 atoms, 64 k-points, bands at 4 k-points): 24 s on 4 vCPUs (Intel Xeon 6975P-C).", "Our DFT code, r²SCAN DFPT Γ-point phonons, permittivity and Born charges with their ground state (20 atoms, 36 k-points, 144-point k-mesh for the field's response in a reduced basis): 3.9 min on 16 vCPUs (AMD EPYC).", "pydefect, finite-size charge corrections, 74 runs: 2 to 4 s each on 4 vCPUs (AMD EPYC), summing to 3.1 min.", "Its runs, timed or not, include those on the perfect crystal, and the semilocal search for the defect's structures."]}}